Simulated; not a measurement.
{"formula": "Cr2HfS4", "space_group": "C2/m", "property": "magnetic moments under pressure", "method": {"name": "r²SCAN, from cells of slightly less and more volume with the shape and atoms relaxed, at 0 K", "program": "dft", "known_error": "In our tests of r²SCAN on three strongly magnetic metals, the net moment's fall with pressure was within 12% of the measured one in two of them, but three times too small in YFe₂, and in 29 crystals whose d ln m/d ln V was 1 or more, another meta-GGA found no magnetic order in half, and typically differed by a factor of two in the rest."}, "notes": ["The values leave out spin–orbit coupling.", "The remaining notes are on the crystal's structure and ground state.", "Without a U, r²SCAN can turn an insulating sulfide or selenide with moments into a metal, as r²SCAN did GaV₄S₈ in our tests, though most such metals had no gap in HSE06 either.", "r²SCAN can give a metal moments that are too large, or that the real one lacks, and can choose the wrong order.", "r²SCAN puts the magnetic metals Cr, Fe and Co too low in energy beside many of their compounds, so this crystal's energy above the hull may be too high."], "structure": {"cell": {"a": 13.246, "b": 3.529, "c": 6.223, "beta": 117.54}, "sites": [["Cr", "4i", 0.2631, 0, 0.2794], ["Hf", "2a", 0, 0, 0], ["S", "4i", 0.1292, 0, 0.4519], ["S", "4i", 0.3645, 0, 0.0255]], "relaxed_in": "r²SCAN", "starting_structure": "a guess, made by putting other elements into another crystal's structure, and relaxing or resizing it with learned potentials"}, "values": {"log_moment_slope_with_log_volume": 0.9, "hydrostatic_bulk_modulus_GPa": 72.6}, "ground_state": {"method": "r²SCAN", "program": "dft", "energy_above_hull_meV_per_atom": 63, "magnetic_order": "ferromagnetic"}, "notes_on_the_results": {"notes": ["With 2% less and more volume (steps of 0.02 in ln V), and the shape and atoms relaxed, in the same magnetic order, the pressure changes by +1.53 and −1.37 GPa, which is a bulk modulus of 72.6 GPa. Each 1% of volume changes a by 0.26%, b by 0.35% and c by 0.42%, and the angles too.", "The integral of the spin density's size, which is 1.14 μB per atom, changes by −1.81% when squeezed and by +1.80% when stretched, so d ln m/d ln V is 0.90. The net moment changes by −0.121 and +0.121 μB per formula unit."]}, "run_times": {"this_property": ["r²SCAN relaxation in a fixed cell, 9 runs (7 atoms, 768 k-points, spin-polarised): from 18 s (2 steps) to 72 s (5 steps) on 16 vCPUs, summing to 7.2 min."]}}